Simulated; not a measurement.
{"property": "migration barrier, by several methods", "host": "Si3N4", "host_structure": "β-phase", "defect": "interstitial Sn", "charge": 0, "unpaired_electrons": 0, "definition": "The highest point of the lowest path that was found on which the guest can travel without end in at least one direction, counted from the defect's lowest form (a form is a relaxed local minimum), at a fixed charge and spin. As for diffusion in equilibrium, the path needn't pass through that form, though a guest that starts there has to get out of it first. The guest may take a host atom's site while that atom stays beside it (within 3.3 Å for the lowest form, unless the path has a lower one, and about 4.3 Å on the way, or 0.3 Å more in the larger cell). It leaves out the energy to form the defect, and any trapping at others. That path is r²SCAN's, for travel along [0 0 1]. A rough first look in r²SCAN tried the charges +4, +2 and 0. This one was taken as the lowest of those over part of the gap. It needn't be the stable one at a given Fermi level.", "in_every_method": "The structures are r²SCAN's, in fixed supercells on the host's r²SCAN lattice, and the other methods' values are at those. A method shares the doubts of those that it builds on. There is no zero-point, thermal or spin–orbit term, and the two functionals have no added dispersion term. The values are for supercells with no spin polarisation, and a state with opposite moments on two parts of the defect can be lower.", "check_against_measurements": "Only the two functionals were set against measurements of anything like this defect. The search can miss a lower form or path, which no later method would mend, and a measured barrier can include trapping or be along a harder direction.", "methods": [{"method": "r²SCAN", "program": "dft", "how": "Plane-wave PAW DFT, on the host's r²SCAN lattice, with the supercell fixed and all atoms free. Forms were relaxed from many starts and joined by climbing-image elastic bands, in r²SCAN at 420 eV, in 126 sites with one mean-value k-point. The search then went on from its low forms and hops in 280 sites with the Γ point. In all it took 117 relaxations and 97 bands in r²SCAN. r²SCAN's barrier is from single points on the deciding structures, at 520 eV with one mean-value k-point. Those runs were made earlier, and aren't among the times below.", "known_error": "It missed 10 loosely measured barriers of interstitials, most in nitrides, by 0.43 eV on average (at worst 1.15 too low).", "barrier_eV": 0.1}, {"method": "HSE06", "program": "dft", "how": "r²SCAN's value, plus the change from r²SCAN to HSE06 in self-consistent single points, in 126 sites at 520 eV with one mean-value k-point.", "known_error": "With its own structures it did about as well as r²SCAN on those.", "barrier_eV": 0.1}, {"method": "RPA+ on r²SCAN's orbitals", "program": "dft", "how": "r²SCAN's value, plus the change from r²SCAN to exact exchange with random-phase correlation and a local short-range correction, evaluated once on r²SCAN's orbitals. That is for the whole cell of 126 sites at 500 eV, without the cores' correlation, at the one k-point (½, ½, 0).", "known_error": "It wasn't checked on this sort of defect, and was no nearer than r²SCAN to other guests' measured barriers. Another k-point moved its change by up to 0.24 eV in a test with a small gap, and by 0.03 or less in four others.", "barrier_eV": 0.1, "each_run_with_its_scf": ["24.3 minutes on 32 vCPUs, with 25 GiB", "26.3 minutes on 32 vCPUs, with 25 GiB"]}, {"method": "RPA+ on HSE06's orbitals", "program": "dft", "how": "HSE06's value, plus the change from HSE06 to exact exchange with random-phase correlation and a local short-range correction, evaluated once on HSE06's orbitals. That is for the whole cell of 126 sites at 500 eV, without the cores' correlation, at the one k-point (½, ½, 0).", "known_error": "It wasn't checked on this sort of defect, and was no nearer than r²SCAN to other guests' measured barriers. Other k-points moved its change by up to 0.05 eV in five hops in Si and Ge.", "barrier_eV": 0.1, "each_run_with_its_scf": ["23.2 minutes on 32 vCPUs, with 32 GiB", "29.6 minutes on 32 vCPUs, with 32 GiB"]}, {"method": "CCSD(T) embedded in RPA+", "program": "dft", "how": "The value in RPA+ on HSE06's orbitals, plus the change when coupled cluster with singles, doubles and perturbative triples replaces it for 62 electrons on and around 1 Sn, 6 N and 6 Si, in the same cell and at the same k-point. It keeps about 8 to 11 virtual natural orbitals for each occupied one, with an MP2 correction for more. The rest of the crystal stays in RPA+.", "known_error": "It wasn't checked on this sort of defect, and was no nearer than r²SCAN to other guests' measured barriers. A larger region or more virtual orbitals moved it by up to 0.03 eV in five simple closed-shell hops.", "barrier_eV": 0.1, "each_run_with_its_scf_and_rpa": ["78.7 minutes on 32 vCPUs, with 41 GiB", "68.5 minutes on 32 vCPUs, with 41 GiB"]}], "warnings_in_those_runs": {"correlation_precision": "With these settings, the correlated method runs partly below double precision."}, "structures": {"about": "r²SCAN's places in the smaller cell, in Å, of the atoms near the change, at the minimum and then at the saddle, where like atoms are paired by nearness. The saddle needn't lie beside the minimum, so the arrows needn't show a single hop, and an atom's periodic image may be nearer to the guest than the place that is shown. A star marks CCSD(T)'s region.", "unit_cell_ang": [[7.605, 0.0, 0.0], [-3.803, 6.587, 0.0], [0.0, 0.0, 2.906]], "supercell_ang": [[0.0, 0.0, 8.717], [0.0, 13.173, 0.0], [-11.408, -6.587, 0.0]], "atoms": ["Sn* 0.00 0.00 0.00 → 0.00 0.00 0.72", "N* 1.42 2.09 0.69 → 1.39 2.08 0.72", "N* 1.10 -2.28 0.69 → 1.11 -2.24 0.72", "N* -2.51 0.19 0.69 → -2.49 0.17 0.72", "N* 2.51 -0.19 -0.70 → 2.54 -0.21 -0.72", "N* -1.10 2.28 -0.70 → -1.09 2.31 -0.72", "N* -1.43 -2.09 -0.70 → -1.46 -2.10 -0.72", "Si* -0.23 2.75 0.75 → -0.25 2.82 0.72", "Si* -2.26 -1.58 0.75 → -2.32 -1.62 0.72", "Si* 2.49 -1.17 0.75 → 2.57 -1.19 0.72", "Si* -2.49 1.17 -0.76 → -2.42 1.15 -0.74", "Si* 0.23 -2.75 -0.76 → 0.21 -2.67 -0.74", "Si* 2.26 1.58 -0.76 → 2.21 1.52 -0.74", "N -1.41 -2.04 2.18 → -1.45 -2.10 2.16", "N -1.06 2.24 2.19 → -1.09 2.31 2.16", "N 2.48 -0.20 2.19 → 2.55 -0.21 2.16", "Si 2.21 1.53 2.16 → 2.20 1.52 2.18", "Si -2.43 1.15 2.16 → -2.42 1.15 2.18", "Si 0.21 -2.68 2.16 → 0.21 -2.67 2.18"]}, "run_times": ["r²SCAN single point, in the DFT code, 2 runs (127 atoms): 8 to 12 s each on 16 vCPUs (AMD EPYC).", "HSE06 single point, in the DFT code, 2 runs (127 atoms): 37 to 55 s each on 16 vCPUs (AMD EPYC).", "RPA+ single point on r²SCAN's orbitals, in the DFT code, 2 runs (127 atoms): 1,457 to 1,580 s each on 32 vCPUs (AMD EPYC).", "RPA+ single point on HSE06's orbitals, in the DFT code, 2 runs (127 atoms): 1,391 to 1,778 s each on 32 vCPUs (AMD EPYC).", "CCSD(T) within RPA+ single point on HSE06's orbitals, in the DFT code, 2 runs (127 atoms): 4,111 to 4,726 s each on 32 vCPUs (AMD EPYC)."]}